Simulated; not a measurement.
{"formula": "BaPt2B", "space_group": "Ima2", "property": "optical response and colour of a metal", "method": {"name": "r²SCAN", "program": "dft", "known_error": "In our tests on 21 metals, its reflectance near 633 nm missed the measured one by 4 percentage points in the median, but by 19 to 28 in copper, TiN and AuAl₂, and in an earlier test by 38 in VN."}, "notes": ["The spectrum is that of independent particles, without local fields or spin–orbit coupling. The free electrons' damping isn't calculated, but taken as 0.1 eV. The transitions between bands are smeared by 0.1 eV, and their lifetimes, which would smooth peaks and dips, are left out.", "A reflectance is a flat surface's at normal incidence, and the colour is that of its mirror reflection in daylight. They and ε are means over polarisations. The film is free-standing and has that mean ε, and the sunlight is AM1.5G. The sphere is far smaller than the wavelength, and a value for a range is a mean over photon energy.", "The lowest plasmon is taken as the first energy at which ε₁ rises through zero with an ε₂ under 2, or under 5 if that zero is sharp. The strongest peak of energy loss can lie far higher. Over 8 eV ε₁ often grazes zero, so the plasmon can be many eV wide, and another zero could have counted. Its energy hasn't been tested against measurement."], "values": {"unscreened_plasma_energy_of_free_electrons_eV": 3.17, "least_unscreened_plasma_energy_over_polarisations_eV": 2.43, "polarisation_of_plasmon_and_onset": "along b", "lowest_plasmon_eV": 18.28, "interband_onset_eV": null, "reflectance_percent": {"450 nm": 40, "550 nm": 43, "633 nm": 52, "650 nm": 52}, "permittivity_at_633_nm": {"ε1": -1.7, "ε2": 15}, "interband_ε2": {"0.5 eV": 42, "0.75 eV": 21, "1 eV": 14, "1.25 eV": 23, "1.5 eV": 18, "2 eV": 14, "3 eV": 9.0, "5 eV": 6.2}, "plasmonic_quality_−ε1/ε2_at_633_nm": 0.11, "colour_CIELAB": {"L*": 72, "a*": 6, "b*": 5, "C*": 8}, "sunlight_absorbed_by_an_opaque_piece_percent": 51, "daylight_through_a_10_nm_film_percent": 38, "width_of_hyperbolic_range_eV": 0.0, "absorption_of_a_small_sphere_in_water_um2_per_um3": {"400 to 700 nm": 21, "700 to 1350 nm": 6.7}, "mean_interband_ε2_from_800_to_2500_nm": 22}, "structure": {"cell": {"a": 5.451, "b": 10.854, "c": 5.679}, "sites": [["Ba", "4b", 0.25, 0.1298, 0], ["Pt", "4a", 0, 0, 0.4927], ["Pt", "4b", 0.25, 0.7143, 0.8055], ["B", "4b", 0.25, 0.6217, 0.1361]], "relaxed_in": "r²SCAN", "starting_structure": "a guess, made by putting other elements into another crystal's structure, and relaxing or resizing it with learned potentials"}, "ground_state": {"method": "r²SCAN", "program": "dft", "energy_above_hull_meV_per_atom": 0, "magnetic_order": "none"}, "notes_on_the_results": {"notes": ["The free electrons' plasma energy is 3.17 eV (3.1 along a, 3.8 along b and 2.4 along c). The plasmon is given for light polarised along b, where the crystal conducts best. That polarisation's ε₁ first rises through zero at 1.02 eV, but with an ε₂ of 16 that is too damped to count as a plasmon. The lowest zero that is sharp, or has little loss, is the plasmon at 18.28 eV.", "Up to 8 eV, the mean ε₂ of the transitions between bands has a local peak of 22 at 1.3 eV. For light polarised along b, the ε₂ of the transitions between bands is already over 1 at 0.3 eV, the lowest energy that is looked at, so no onset is given. A clear window, in which it stays under 1 just above the plasmon, is looked for only where the plasmon lies under 5 eV.", "At 633 nm, depending on the polarisation, it reflects 53% along a, 55% along b and 47% along c, a contrast of 8 points.", "The absorption of a small sphere of it in water has no strong, clear peak between 0.5 and 5 eV, but rises to 62 μm² per μm³ by 5 eV. The sphere's plasmon needs ε₁ near −3.5 and a small ε₂.", "From 2.11 eV to 3.76 eV, ε₁ is negative for one polarisation and positive for another, and that is the widest of several such stretches. But to count as hyperbolic it has to be larger in size than ε₂ in both, and no such range is 0.05 eV wide. Within that stretch it comes nearest at 2.21 eV, where ε is −1.4 + 11i along a, −2.5 + 12i along b and 1.7 + 8.1i along c."]}, "run_times": {"this_property": ["r²SCAN single point with independent-particle optics (8 atoms, 360 k-points, 79 empty bands): 17 min on 4 vCPUs (AMD EPYC)."]}}